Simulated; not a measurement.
{"formula": "LiNbO3", "space_group": "R-3", "property": "point defect", "of": {"defect": "Nb vacancy"}, "method": {"name": "HSE06 supercell at one k-point, with the atoms held where r²SCAN left them after a search in PBEsol, and corrected for its size", "program": "VASP 6.6.1, with our DFT code for the band gap and the permittivities, and pydefect 0.10.1 for the correction", "known_error": "This sort of defect wasn't checked systematically, but donors' levels deeper than 0.1 eV were 0.3 eV from measured ones on average, and anion vacancies' 0.5 eV."}, "notes": ["Charges from +3 to −5 were calculated, in a supercell of 80 atoms whose images lie 10.4 Å apart. There, at one mean-value k-point, away from Γ, VASP relaxed 71 defect structures with PBEsol, and then, with r²SCAN, the best at each charge that the defect held. A relaxation stops, often at its first step in the second functional, once it is predicted to gain under 4 meV more in the first or 8 meV in the second, and that gain is counted. One that runs out of steps may have up to 50 meV left. The size correction (after Kumagai and Oba) uses a static permittivity of 11 to 27 by axis.", "Only the nearest neighbours are listed, so longer bonds may be left out.", "The remaining notes are on the crystal's structure and ground state.", "A real form can lie above another if it is made at high pressure or temperature. DFT can also misrank two forms, as r²SCAN puts rutile above anatase, and hcp Co above bcc.", "In a wide-gap oxide of Ti, V, Nb, Ta, Mo or W, the gap in r²SCAN is typically 0 to 15% below the measured edge of absorption, by our tests."], "caution": "Some of these results are doubtful; see the notes after them.", "structure": {"cell": {"a": 5.209, "c": 14.218}, "sites": [["Li", "6c", 0, 0, 0.1432], ["Nb", "6c", 0, 0, 0.3562], ["O", "18f", 0.0289, 0.3173, 0.2556]], "relaxed_in": "r²SCAN", "starting_structure": "a measured one from the Crystallography Open Database"}, "values": {"host_band_gap_eV": 5.5, "stable_charges": null, "transition_levels": [{"charges": "+3/+2", "above_valence_band_eV": 0.98, "below_conduction_band_eV": 4.52}, {"charges": "+2/0", "above_valence_band_eV": null, "below_conduction_band_eV": null}, {"charges": "0/-1", "above_valence_band_eV": 2.72, "below_conduction_band_eV": 2.78}, {"charges": "-1/-2", "above_valence_band_eV": 2.87, "below_conduction_band_eV": 2.63}, {"charges": "-2/-5", "above_valence_band_eV": null, "below_conduction_band_eV": null}]}, "ground_state": {"method": "r²SCAN", "program": "our DFT code", "energy_above_hull_meV_per_atom": 31, "magnetic_order": "none"}, "notes_on_the_results": {"notes": ["VASP then ran HSE06 on nine of the defect's structures and on the perfect cell, with the atoms held. Those are the states that were stable in r²SCAN or might become so, and the hybrid hasn't tested any other charge. The valence-band top is the perfect cell's highest level, moved by r²SCAN's step from its k-point to the true top, and the gap of 5.5 eV is HSE06's by our DFT code.", "The study in r²SCAN has these doubts. The closed shell at a charge of +1 came out unstable beside a stable open one, from whose structure it wasn't started. So a lower form or spin of it may have been missed, and its energy and levels aren't settled. The closed shell at a charge of −3 came out unstable beside a stable open one, from whose structure it wasn't started. So a lower form or spin of it may have been missed, and its energy and levels aren't settled. That charge may be the lowest in mid-gap, so the energy there isn't settled. With the Fermi level at the conduction-band bottom, Li on Nb's site and a distant vacancy of Li together cost 1.3 eV less, so there this vacancy may turn into such a pair. The hybrid ran only on its structures, so a level beside a charge of +1 and −3 isn't settled here either.", "As the Fermi level rises through the gap, the defect's charge seems to go from +3 to +2, then 0, then −1, then −2, then −5. (+3/+2) lies 0.98 eV above the valence-band top and 4.52 eV below the conduction-band bottom. (+2/0) isn't settled, and came out 1.51 eV above the valence-band top and 3.99 eV below the conduction-band bottom. It takes more than one electron at once (negative U), and there the charge +1 lies 0.12 eV higher. (0/−1) lies 2.72 eV above the valence-band top and 2.78 eV below the conduction-band bottom. (−1/−2) lies 2.87 eV above the valence-band top and 2.63 eV below the conduction-band bottom. (−2/−5) isn't settled, and came out 3.15 eV above the valence-band top and 2.35 eV below the conduction-band bottom. It takes more than one electron at once (negative U), and there the charge −3 lies 0.29 eV higher and −4 lies 0.23 eV higher.", "Counting from the valence-band top, the study from r²SCAN's energies, in the same gap, has (+3/+2) at 0.91 eV; (+2/0) at 1.49 eV; (0/−1) at 2.60 eV; (−1/−2) at 2.77 eV; (−2/−5) at 3.10 eV. Not all of that study's levels are settled.", "At a charge of −5, its 6 nearest O (at first 1.88 to 2.13 Å away) move about 0.2 Å outwards. At a charge of −2, with one unpaired electron and 87% of the atoms' spin on two O, one O atom nearby moves 1.8 Å, and then has 1 O at 1.36 Å. At a charge of −1, one O atom nearby moves 1.9 Å, into the empty site, and then has 2 O at 1.48 Å. At a charge of 0, with one unpaired electron and 96% of the atoms' spin on three O, one O atom nearby moves 1.9 Å, into the empty site, and then has 2 O at 1.36 Å. At a charge of +2, with one unpaired electron and 84% of the atoms' spin on two O, one O atom nearby moves 2.1 Å, into the empty site, and then has 1 O at 1.25 Å, while one other O atom moves 1.2 Å, and 4 atoms have between them formed 2 O–O bonds of 1.25 to 1.33 Å.", "At a charge of −2, HSE06 leaves a force of 1.5 eV/Å, net of any in the perfect cell, on an atom, so that state might gain up to some tenths of an eV by relaxing.", "At a charge of −3 or above, the vacancy's holes can bond the anions around it in many ways. So further starting structures brought those anions together, or moved one towards the empty site. The most promising new structures, if any, were also relaxed in r²SCAN, and count where it finds them clearly lower. A still lower one isn't ruled out. At a charge of −5 the correction for the cell's size is 3.9 eV. It takes the charge as a point, and hasn't been tested here at so high a charge, so what rests on that state is less sure than usual.", "The charge −1 is stable by only 0.07 eV, which is within this method's error, so it may not be stable at all. In the study in r²SCAN, the last hole at a charge of +3 is bound hardly more deeply, if at all, than one that traps itself in the perfect crystal, which gains 0.77 eV with its self-interaction avoided. So it may belong or pass to the host, and that charge may not be stable. In such a compound of Nb, HSE06's gap may be too wide as well as too narrow, and the levels' depths err with it.", "The remaining notes are on the crystal's structure and ground state.", "The crystal lies 31 meV per atom above another structure of this formula, a measured one (COD 2101175) in space group R3c."]}, "run_times": {"this_property": ["Our DFT code, r²SCAN single point (10 atoms, 98 k-points): 4 s on 4 vCPUs (AMD EPYC).", "Our DFT code, HSE06 single point with band energies (10 atoms, 4×4×4 k-mesh, bands at 3 k-points): 20 s on 16 vCPUs (AMD EPYC).", "Our DFT code, r²SCAN single point with band energies (10 atoms, 196 k-points, bands at 4 k-points): 6 s on 4 vCPUs (AMD EPYC).", "Our DFT code, r²SCAN DFPT Γ-point phonons, permittivity and Born charges with their ground state (10 atoms, 98 k-points, further k-points of its own for the field's response): 13 s on 16 vCPUs (AMD EPYC).", "pydefect, finite-size charge corrections, 89 runs: 2 to 3 s each on 4 vCPUs, summing to 3.8 min.", "Its runs, timed or not, include those on the perfect crystal, and the semilocal search for the defect's structures."]}}